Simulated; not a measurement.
{"formula": "In4Sn3O12", "space_group": "P1", "property": "Mössbauer parameters", "of": {"nucleus": "119Sn"}, "method": {"name": "r²SCAN", "program": "dft", "known_error": "In our tests its isomer shifts missed 27 measured ones by 0.12 mm/s on average, and its splittings were typically a quarter off, and too large for tin(II)."}, "notes": ["The parameters are for atoms at rest. Velocities are for the γ ray of 23.87 keV. The splitting has the sign of eQVzz, for the excited level's tabulated quadrupole moment Q of −132 mb (Stone, IAEA, INDC(NDS)-0833, 2021). A site's number counts its element's sites in the structure's order.", "The isomer shift is against CaSnO₃ or SnO₂, from the density at the nucleus by a straight line that is fitted to the measured shifts of 27 sites. How well it ranks similar crystals hasn't been tested.", "Spin–orbit coupling is left out, which can move the gradients at and beside In and Sn. In our tests it moved some heavy elements' by next to nothing, and Bi's in Bi₂Se₃ by over half.", "Where the asymmetry is near 1, the signs and Vzz's axis say little.", "The remaining notes are on the crystal's structure and ground state.", "The gap of an oxide of Zn, Cd, In or tetravalent Sn in r²SCAN is often half the real one."], "structure": {"cell": {"a": 6.214, "b": 6.28, "c": 12.418, "alpha": 99.69, "beta": 99.26, "gamma": 99.4}, "sites": [["In", "1a", 0, 0, 0], ["In", "1a", 0.0014, 0.0001, 0.5053], ["In", "1a", 0.0874, 0.2599, 0.2806], ["In", "1a", 0.2528, 0.5538, 0.0445], ["In", "1a", 0.5366, 0.1795, 0.6495], ["In", "1a", 0.7051, 0.4706, 0.9129], ["In", "1a", 0.7098, 0.4728, 0.4164], ["In", "1a", 0.79, 0.7312, 0.6952], ["Sn", "1a", 0.0821, 0.2639, 0.7804], ["Sn", "1a", 0.2546, 0.5438, 0.5466], ["Sn", "1a", 0.3961, 0.8681, 0.8461], ["Sn", "1a", 0.3989, 0.8659, 0.3477], ["Sn", "1a", 0.5314, 0.1893, 0.147], ["Sn", "1a", 0.7909, 0.7311, 0.1917], ["O", "1a", 0.0806, 0.9118, 0.2917], ["O", "1a", 0.0861, 0.9382, 0.8072], ["O", "1a", 0.2168, 0.2991, 0.6443], ["O", "1a", 0.2191, 0.2773, 0.1373], ["O", "1a", 0.2939, 0.5526, 0.8727], ["O", "1a", 0.2999, 0.5591, 0.3832], ["O", "1a", 0.3417, 0.9788, 0.5006], ["O", "1a", 0.3511, 0.9564, 0.01], ["O", "1a", 0.4379, 0.7722, 0.684], ["O", "1a", 0.4612, 0.7522, 0.1928], ["O", "1a", 0.4808, 0.1815, 0.8179], ["O", "1a", 0.4924, 0.1754, 0.3099], ["O", "1a", 0.5633, 0.452, 0.5561], ["O", "1a", 0.5738, 0.4406, 0.0571], ["O", "1a", 0.7076, 0.8056, 0.8861], ["O", "1a", 0.7156, 0.8106, 0.3901], ["O", "1a", 0.7977, 0.0399, 0.1412], ["O", "1a", 0.808, 0.4504, 0.2523], ["O", "1a", 0.8265, 0.0466, 0.6458], ["O", "1a", 0.8275, 0.4453, 0.7567], ["O", "1a", 0.9671, 0.6919, 0.0608], ["O", "1a", 0.9795, 0.2852, 0.9337], ["O", "1a", 0.9858, 0.6834, 0.5573], ["O", "1a", 0.9874, 0.2875, 0.4392]], "relaxed_in": "r²SCAN", "starting_structure": "a calculated one from the Materials Project"}, "values": {"sites": {"Sn1": {"isomer_shift_mm_per_s": 0.17, "quadrupole_splitting_mm_per_s": -0.86, "Vzz_1e21_V_per_m2": 9.84, "asymmetry": 0.57, "Vzz_axis": "at 83° to its shortest bond (to O)"}, "Sn2": {"isomer_shift_mm_per_s": 0.2, "quadrupole_splitting_mm_per_s": -1.07, "Vzz_1e21_V_per_m2": 12.2, "asymmetry": 0.62, "Vzz_axis": "at 83° to its shortest bond (to O)"}, "Sn3": {"isomer_shift_mm_per_s": 0.11, "quadrupole_splitting_mm_per_s": -0.64, "Vzz_1e21_V_per_m2": 6.86, "asymmetry": 0.89, "Vzz_axis": "at 72° to its shortest bond (to O)"}, "Sn4": {"isomer_shift_mm_per_s": 0.09, "quadrupole_splitting_mm_per_s": -0.65, "Vzz_1e21_V_per_m2": 7.26, "asymmetry": 0.73, "Vzz_axis": "at 69° to its shortest bond (to O)"}, "Sn5": {"isomer_shift_mm_per_s": 0.22, "quadrupole_splitting_mm_per_s": -0.84, "Vzz_1e21_V_per_m2": 9.49, "asymmetry": 0.63, "Vzz_axis": "at 84° to its shortest bond (to O)"}, "Sn6": {"isomer_shift_mm_per_s": 0.19, "quadrupole_splitting_mm_per_s": -0.95, "Vzz_1e21_V_per_m2": 11.3, "asymmetry": 0.28, "Vzz_axis": "at 87° to its shortest bond (to O)"}}, "mean_isomer_shift_mm_per_s": 0.16}, "ground_state": {"method": "r²SCAN", "program": "dft", "energy_above_hull_meV_per_atom": 39, "magnetic_order": "none"}, "notes_on_the_results": {"notes": ["By Löwdin's projections, Sn1's valence shell holds 0.82 s and 1.44 p electrons, of which the p orbital along the axis of Vzz holds 0.46 electrons, and the two across it 0.49 each on average; Sn2's valence shell holds 0.83 s and 1.43 p electrons, of which the p orbital along the axis of Vzz holds 0.46 electrons, and the two across it 0.49 each on average; Sn6's valence shell holds 0.83 s and 1.44 p electrons, of which the p orbital along the axis of Vzz holds 0.46 electrons, and the two across it 0.49 each on average. These counts move charge from anions to cations, so they compare only between sites with like neighbours, and to about 0.03 electron. In our tests an imbalance of under 0.2 electron followed the gradient poorly. In a few test crystals an s electron was worth about +3.6 mm/s of shift, and a p electron −0.4."]}, "run_times": {"this_property": ["r²SCAN single point with electric field gradients (38 atoms, 100 k-points): 44 s on 16 vCPUs (AMD EPYC).", "r²SCAN single point (38 atoms, 100 k-points): 57 s on 16 vCPUs (AMD EPYC).", "Together these used 27 vCPU-minutes."]}}